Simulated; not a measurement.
{"formula": "W3Al", "space_group": "Cmcm", "property": "relaxed structure and formation energy", "method": {"name": "r²SCAN", "program": "dft", "known_error": "On alloys and other crystals with few anions or none in our tests, it missed measured formation enthalpies by 0.05 eV per atom and volumes by 1.5% on average. Its competing phases and elements may have used any of our builds. Put on one zero, their energies agreed within 0.13 meV per atom in nine of ten, but about one magnetic run in fifty ended in another state."}, "notes": ["A learned potential took the relaxation's first steps, and DFT finished it. No distortion of lower symmetry was looked for, except any that an order of spins or orbitals brings, so the crystal may be unstable against one.", "The values with spin–orbit coupling rest on a further run, with no atom moved. All the others leave it out.", "The hull is built from a list of measured and predicted phases of these elements, in the same method. Most of those were relaxed by a learned potential and then loosely by DFT, which in a few left the potential's cell as it was.", "In our tests the cohesive energies of 22 transition metals missed by 0.4 eV per atom on average, and a compound carries its elements' errors in proportion.", "The states at the Fermi level are averaged over about 0.1 eV.", "A label such as W1 counts that element's sites, in the structure's order.", "The formation energy is relative to bcc W and fcc Al."], "values": {"formation_energy_eV_per_atom": -0.004, "energy_above_hull_meV_per_atom": 78, "cohesive_energy_eV_per_atom": 6.88, "band_gap_eV": 0.0, "states_at_fermi_level_per_eV_per_atom": 0.25, "unenhanced_sommerfeld_coefficient_mJ_per_K2_per_mol_of_atoms": 0.59, "density_g_per_cm3": 15.45, "volume_Å3_per_atom": 15.55, "magnetic_order": "none", "formation_energy_with_spin_orbit_eV_per_atom": 0.002, "band_gap_with_spin_orbit_eV": 0.0, "states_at_fermi_level_with_spin_orbit_per_eV_per_atom": 0.24, "dimensions_of_bonding": 3, "is_polar": false, "nearest_neighbours_Å": {"W–W": 2.68, "W–Al": 2.71}, "neighbours": {"W1": "10 W (4 at 2.68, 2 at 2.76 and 4 at 3.18 Å) and 4 Al (2 at 2.74, 1 at 3.09 and 1 at 3.19 Å)", "W2": "10 W (6 at 2.68 to 2.77 and 4 at 3.14 to 3.18 Å) and 4 Al (1 at 2.71, 1 at 2.73 and 2 at 3.11 Å)", "Al": "12 W (6 at 2.71 to 2.74 and 6 at 3.09 to 3.19 Å) and 2 Al at 2.74 Å"}, "lowest_mixture_of_other_formulas": [{"formula": "W", "share_of_atoms": 0.656}, {"formula": "W3Al8", "space_group": "C2/m", "share_of_atoms": 0.344, "formation_energy_eV_per_atom": -0.2, "structure_is_by_analogy": true}], "energy_above_that_mixture_meV_per_atom": 65}, "structure": {"cell": {"a": 8.894, "b": 6.279, "c": 4.454}, "sites": [["W", "4c", 0, 0.1192, 0.25], ["W", "8g", 0.2445, 0.3692, 0.25], ["Al", "4c", 0, 0.6276, 0.25]], "relaxed_in": "r²SCAN", "before_relaxation": {"source": "a calculated one from the Alexandria database", "space_group": "Cmcm", "cell": {"a": 8.924, "b": 6.311, "c": 4.487}, "sites": [["W", "4c", 0, 0.1193, 0.25], ["W", "8g", 0.2445, 0.3695, 0.25], ["Al", "4c", 0, 0.6279, 0.25]]}}, "notes_on_the_results": {"notes": ["The crystal lies 78 meV per atom above another structure of this formula, one built by analogy with a form of Mo₃Al, in space group Pm-3n. That structure has a formation energy of −0.082 eV per atom and 15.3 Å³ per atom, and is listed with 8 atoms in its primitive cell. On its own mesh of k-points, that structure's gap is zero in r²SCAN.", "No lower state came from starting with parallel spins.", "Its electrons could fill whole bands, but these overlap the next by at least 1.13 eV."]}, "run_times": {"relaxation_and_ground_state": ["The learned potential PET-MAD, first guess at the structure, which DFT may not use (8 atoms): 12 s on 4 vCPUs (AMD EPYC).", "r²SCAN single point, 5 runs (8 atoms): from 11 s (72 k-points, spin-polarised) to 21 s (672 k-points) on 4 vCPUs (Intel Xeon), summing to 77 s.", "r²SCAN relaxation, 2 runs (8 atoms): 5 s (288 k-points, 7 steps) and 9 s (672 k-points, 5 steps) on 16 vCPUs.", "r²SCAN single point with band energies (8 atoms, 441 k-points, bands at 283 k-points): 7 s on 16 vCPUs (Intel Xeon).", "r²SCAN single point with density of states (8 atoms, 216 k-points, 1,728-point k-mesh for the density of states): 7 s on 16 vCPUs (Intel Xeon).", "r²SCAN+SOC single point with density of states (8 atoms, 216 k-points, 1,728-point k-mesh for the density of states): 35 s on 16 vCPUs (Intel Xeon).", "Together these used 23 vCPU-minutes."]}}